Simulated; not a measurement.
{"formula": "K7SrGd2B15O30", "space_group": "R32", "property": "electric field gradients and quadrupole couplings", "method": {"name": "r²SCAN", "program": "dft", "known_error": "In our tests on 74 crystals, none a known magnet or with a U, 83 quadrupole couplings lay typically 10% from the measured ones, but small ones can be far off, and in four salts with nearly degenerate d orbitals Fe's Mössbauer splittings were mostly 1.6 to 3 times too large."}, "notes": ["The gradients are for atoms at rest. Vzz is the tensor's principal value of largest size. A coupling is the size of eQVzz/h, for the isotope's tabulated quadrupole moment Q (Stone, IAEA, INDC(NDS)-0833, 2021). A site's number counts its element's sites in the structure's order.", "Spin–orbit coupling is left out, which can move the gradients at and beside Gd. In our tests it moved some heavy elements' by next to nothing, and Bi's in Bi₂Se₃ by over half.", "The gradient at Gd is less sure than the known error says: in our tests on three metals, Gd's was 0.4 to 1.6 times the measured one.", "The gradients are those of the magnetic state, whose order, uneven filling of the orbitals or slight distortion can give a site a gradient or an asymmetry that the structure's symmetry forbids. Where it makes a site's atoms differ, the largest is given. An NQR line leaves out the hyperfine field of that order, which would split it.", "The remaining notes are on the crystal's structure and ground state.", "The gap in r²SCAN is typically 20 to 30% too narrow, by our tests.", "r²SCAN can choose the wrong magnetic order, or give one to a crystal that really has none."], "caution": "The crystal's structure or ground state is in some doubt; see the notes after the results.", "values": {"sites": {"K1": {"Vzz_1e21_V_per_m2": 1.13, "asymmetry": 0.0, "isotope": "39K", "quadrupole_coupling_size_MHz": 1.65, "highest_NQR_line_MHz": 0.826}, "K2": {"Vzz_1e21_V_per_m2": -2.35, "asymmetry": 0.15, "isotope": "39K", "quadrupole_coupling_size_MHz": 3.43, "highest_NQR_line_MHz": 1.72}, "K3": {"Vzz_1e21_V_per_m2": -2.18, "asymmetry": 0.72, "isotope": "39K", "quadrupole_coupling_size_MHz": 3.18, "highest_NQR_line_MHz": 1.72}, "Sr": {"Vzz_1e21_V_per_m2": -12.1, "asymmetry": 0.0, "isotope": "87Sr", "quadrupole_coupling_size_MHz": 89.6, "highest_NQR_line_MHz": 14.9}, "Gd": {"Vzz_1e21_V_per_m2": -8.95, "asymmetry": 0.0, "isotope": "155Gd", "quadrupole_coupling_size_MHz": 275, "highest_NQR_line_MHz": 137}, "B1": {"Vzz_1e21_V_per_m2": -0.33, "asymmetry": 0.03, "Vzz_axis": "at 52° to its shortest bond (to O)", "isotope": "11B", "quadrupole_coupling_size_MHz": 0.32, "highest_NQR_line_MHz": 0.16}, "B2": {"Vzz_1e21_V_per_m2": 2.57, "asymmetry": 0.45, "Vzz_axis": "at 90° to its shortest bond (to O)", "isotope": "11B", "quadrupole_coupling_size_MHz": 2.53, "highest_NQR_line_MHz": 1.3}, "B3": {"Vzz_1e21_V_per_m2": 2.55, "asymmetry": 0.47, "Vzz_axis": "at 90° to its shortest bond (to O)", "isotope": "11B", "quadrupole_coupling_size_MHz": 2.51, "highest_NQR_line_MHz": 1.3}, "O1": {"Vzz_1e21_V_per_m2": 8.31, "asymmetry": 0.12, "isotope": "17O", "quadrupole_coupling_size_MHz": 5.15, "highest_NQR_line_MHz": 1.54}, "O2": {"Vzz_1e21_V_per_m2": 7.31, "asymmetry": 0.67, "isotope": "17O", "quadrupole_coupling_size_MHz": 4.52, "highest_NQR_line_MHz": 1.26}, "O3": {"Vzz_1e21_V_per_m2": 8.27, "asymmetry": 0.13, "isotope": "17O", "quadrupole_coupling_size_MHz": 5.12, "highest_NQR_line_MHz": 1.53}, "O4": {"Vzz_1e21_V_per_m2": -6.27, "asymmetry": 0.53, "isotope": "17O", "quadrupole_coupling_size_MHz": 3.88, "highest_NQR_line_MHz": 1.11}, "O5": {"Vzz_1e21_V_per_m2": -6.39, "asymmetry": 0.5, "isotope": "17O", "quadrupole_coupling_size_MHz": 3.96, "highest_NQR_line_MHz": 1.14}}}, "structure": {"cell": {"a": 13.175, "c": 15.469}, "sites": [["K", "3a", 0, 0, 0], ["K", "9d", 0.4867, 0, 0], ["K", "9e", 0.4651, 0, 0.5], ["Sr", "3b", 0, 0, 0.5], ["Gd", "6c", 0, 0, 0.2719], ["B", "9d", 0.746, 0, 0], ["B", "18f", 0.0799, 0.5478, 0.2829], ["B", "18f", 0.1, 0.8715, 0.1307], ["O", "18f", 0.004, 0.8136, 0.0773], ["O", "18f", 0.0055, 0.4739, 0.2182], ["O", "18f", 0.038, 0.5999, 0.339], ["O", "18f", 0.043, 0.1446, 0.622], ["O", "18f", 0.0599, 0.1653, 0.196]], "relaxed_in": "r²SCAN", "starting_structure": "a measured one from the Crystallography Open Database"}, "ground_state": {"method": "r²SCAN", "program": "dft", "energy_above_hull_meV_per_atom": 5, "magnetic_order": "ferromagnetic", "kind_of_order_is_decided_in_this_method": false}, "notes_on_the_results": {"notes": ["By Löwdin's projections, B1's p orbital along the axis of Vzz holds 0.57 electrons, and the two across it 0.58 each on average; B2's p orbital along the axis of Vzz holds 0.55 electrons, and the two across it 0.63 each on average; B3's p orbital along the axis of Vzz holds 0.56 electrons, and the two across it 0.63 each on average. These counts move charge from anions to cations, so they compare only between sites with like neighbours, and to about 0.03 electron. In our tests an imbalance of under 0.2 electron followed the gradient poorly.", "The remaining notes are on the crystal's structure and ground state.", "The magnetic order is undecided, since the lowest states are too close to rank with confidence. The spins lie 7.1 Å or more apart and hardly couple, so they would be paramagnetic at all but the lowest temperatures."]}, "run_times": {"this_property": ["r²SCAN single point with electric field gradients (55 atoms, 54 k-points, spin-polarised): 2.3 min on 16 vCPUs (AMD EPYC).", "r²SCAN single point (55 atoms, 54 k-points, spin-polarised): 2.3 min on 16 vCPUs (AMD EPYC).", "Together these used 73 vCPU-minutes."]}}